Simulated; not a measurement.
{"formula": "C2H7GdO8S", "space_group": "P-1", "property": "magnetic ordering temperature, exchange couplings and magnons", "method": {"name": "r²SCAN+rVV10 fit to collinear orders' energies, with a classical Monte Carlo", "program": "The DFT code and UppASD 6.0.2", "known_error": "Our tests had too few crystals with such spins to give its error."}, "notes": ["These values belong to the calculated collinear order, which may well not be the real one, and another order would have others.", "The couplings are from the energies of collinear orders, with the relaxed crystal held. 16 runs were made, in cells of up to 76 atoms. The k-meshes have 16 to 36 points.", "The model leaves out anisotropy, which can hold a collinear order against a small gain.", "The Curie–Weiss temperature is much rougher than an ordering temperature, and can have the wrong sign where couplings compete.", "A coupling's neighbours are the number of such pairs that an atom of its first site has, on average.", "With the same couplings, quantum spins S would have mean-field and Curie–Weiss temperatures (S + 1)/S times as large as these classical ones.", "The model leaves out the spins' dipolar energy, which matters where they order at a few kelvin.", "The remaining notes are on the crystal's structure and ground state.", "The gap in r²SCAN+rVV10 is typically 20 to 30% too narrow, by our tests.", "r²SCAN+rVV10 can choose the wrong magnetic order, or give one to a crystal that really has none."], "caution": "Some of these results are doubtful; see the notes after them.", "structure": {"cell": {"a": 6.693, "b": 6.812, "c": 8.557, "alpha": 68.32, "beta": 89.84, "gamma": 72.83}, "sites": [["Gd", "2i", 0.1185, 0.1477, 0.1323], ["H", "2i", 0.0724, 0.5206, 0.7108], ["H", "2i", 0.1155, 0.2962, 0.4268], ["H", "2i", 0.1759, 0.8188, 0.5069], ["H", "2i", 0.4036, 0.8159, 0.4486], ["H", "2i", 0.485, 0.3135, 0.2804], ["H", "2i", 0.4139, 0.4716, 0.8381], ["H", "2i", 0.4531, 0.5514, 0.3354], ["C", "2i", 0.2614, 0.6148, 0.1147], ["C", "2i", 0.4574, 0.4915, 0.2336], ["O", "2i", -0.0032, 0.6811, 0.6589], ["O", "2i", 0.1624, 0.9722, 0.7368], ["O", "2i", 0.1722, 0.8196, 0.0809], ["O", "2i", 0.1811, 0.5199, 0.0401], ["O", "2i", 0.21, 0.2406, 0.8457], ["O", "2i", 0.2524, 0.8747, 0.4119], ["O", "2i", 0.3166, 0.2502, 0.5743], ["O", "2i", 0.4885, 0.0513, 0.1681], ["S", "2i", 0.3005, 0.1014, 0.7473]], "relaxed_in": "r²SCAN+rVV10", "starting_structure": "a calculated one from the Materials Project"}, "values": {"curie_temperature_K": null, "mean_field_temperature_K": 0.74, "curie_weiss_temperature_K": 0.73, "model_keeps_the_order": false, "magnon_bandwidth_meV": null, "mean_spins_with_what_they_induce_μB": {"Gd": 7.0}, "chief_couplings": [{"pair": "Gd–Gd", "distance_Å": 4.12, "neighbours": 1, "J_meV": 0.08}, {"pair": "Gd–Gd", "distance_Å": 4.26, "neighbours": 1, "J_meV": 0.13}, {"pair": "Gd–Gd", "distance_Å": 5.7, "neighbours": 1, "J_meV": 0.0}, {"pair": "Gd–Gd", "distance_Å": 6.22, "neighbours": 1, "J_meV": 0.0}, {"pair": "Gd–Gd", "distance_Å": 6.69, "neighbours": 2, "J_meV": 0.0}, {"pair": "Gd–Gd", "distance_Å": 6.81, "neighbours": 2, "J_meV": -0.01}, {"pair": "Gd–Gd", "distance_Å": 7.38, "neighbours": 1, "J_meV": 0.0}]}, "ground_state": {"method": "r²SCAN+rVV10", "program": "dft", "energy_above_hull_meV_per_atom": 31, "magnetic_order": "ferromagnetic", "kind_of_order_is_decided_in_this_method": false}, "notes_on_the_results": {"notes": ["They are fitted to E = −Σ J e·e over pairs of unit vectors, so a positive J favours parallel spins. There are 7 couplings, out to 7.4 Å, which take in those of longer bonds. The fit misses the energies by 0.00 meV per spin, where those energies span 0.22 meV per spin.", "All of one atom's couplings add up to: Gd +0.19 meV.", "Cooled in UppASD, the model ends in another collinear order, under 0.01 meV per spin below this order. That gain is 0.9% of the cooled state's energy. In that state the Gd–Gd pairs at 6.22 Å that are parallel in this order have a mean cosine of −1.00, and the Gd–Gd pairs at 7.38 Å that are parallel in this order have a mean cosine of −1.00.", "In a classical Monte Carlo (UppASD) the cooled state orders at 0.17 K, against 0.74 K in mean field. Since that state isn't the collinear order that was calculated, only the mean-field figure, which is nearly the same for both, is given as a value.", "The remaining notes are on the crystal's structure and ground state.", "The magnetic order is undecided, since the lowest states are too close to rank with confidence."]}, "run_times": {"this_property": ["r²SCAN+rVV10 single point, 16 runs (spin-polarised): from 14 s to 29 s (both of those: 76 atoms, 16 k-points) on 16 vCPUs (AMD EPYC), summing to 5.2 min.", "UppASD, classical Heisenberg Monte Carlo temperature scan with the model's ground state (2 spins and 9 couplings per cell, supercells of some thousands of spins): 53 s on 16 vCPUs (AMD EPYC).", "Together these used 97 vCPU-minutes."]}}